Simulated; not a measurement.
{"formula": "ZrNiGe", "space_group": "F-43m", "property": "band gap under pressure", "method": {"name": "r²SCAN, from cells of slightly less and more volume with the shape and atoms relaxed, at 0 K", "program": "dft", "known_error": "In our tests of r²SCAN on nine mostly stiff crystals without moments, the gap's dE/d ln V was on average 1.0 eV from the measured one and its dE/dP 7 meV per GPa, though a soft crystal's error per GPa can be many times that."}, "notes": ["The remaining notes are on the crystal's structure and ground state.", "In an intermetallic compound, boride, carbide or silicide of a transition metal, the gap in r²SCAN can be too wide as well as too narrow."], "caution": "Some of these results are doubtful; see the notes after them.", "structure": {"cell": {"a": 5.856}, "sites": [["Zr", "4a", 0, 0, 0], ["Ni", "4c", 0.25, 0.25, 0.25], ["Ge", "4b", 0.5, 0.5, 0.5]], "relaxed_in": "r²SCAN", "starting_structure": "a guess, made by putting other elements into another crystal's structure, and relaxing or resizing it with learned potentials"}, "values": {"gap_slope_with_pressure_meV_per_GPa": 7.6, "gap_slope_with_log_volume_eV": -1.13, "least_direct_gap_slope_with_log_volume_eV": 0.37, "hydrostatic_bulk_modulus_GPa": 150}, "ground_state": {"method": "r²SCAN", "program": "dft", "energy_above_hull_meV_per_atom": 0, "band_gap_eV": 0.82, "magnetic_order": "none"}, "notes_on_the_results": {"notes": ["With 2% less and more volume (steps of 0.02 in ln V), and the shape and atoms relaxed, the pressure changes by +3.12 and −2.86 GPa, which is a bulk modulus of 150 GPa.", "The r²SCAN gap changes by +23 meV when squeezed and by −22 meV when stretched, so dE/d ln V is −1.13 eV and dE/dP is 7.6 meV per GPa.", "The least direct gap changes by −8 meV when squeezed and by +6 meV when stretched, so its dE/d ln V is 0.37 eV and its dE/dP is −2.5 meV per GPa.", "A slope of under 1 eV in the volume is within the method's error, so even its sign is unsure."]}, "run_times": {"this_property": ["r²SCAN relaxation in a fixed cell, 3 runs (3 atoms, 9×9×9 k-mesh, 1 step): 5 to 6 s each on 4 vCPUs (AMD EPYC), summing to 17 s.", "r²SCAN single point with band energies, 3 runs (3 atoms, 432 k-points, bands at 33 k-points): 5 to 6 s each on 4 vCPUs (AMD EPYC), summing to 16 s.", "Together these used 2.2 vCPU-minutes."]}}